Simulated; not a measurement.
{"formula": "Mg3ZnO4", "space_group": "Cmmm", "property": "point defect", "of": {"defect": "Zn on Mg's site", "site": ["Mg", "2a", 0, 0, 0]}, "method": {"name": "r²SCAN supercell at one k-point, searched from several starting structures in PBEsol, relaxed in VASP, given its energies by single points in our DFT code, corrected for its size, and set against HSE06's band edges", "program": "VASP 6.6.1 for the supercells' structures, with our DFT code for their energies, our DFT code for the band edges and the permittivity, and pydefect 0.10.1 for the correction", "known_error": "This sort of defect wasn't checked systematically, but donors' levels deeper than 0.1 eV were 0.4 eV from measured ones on average, and anion vacancies' 0.6 eV, and localised holes were up to 0.8 eV too deep; formation energies were 0.5 eV off for Schottky and Frenkel pairs, nearly all in halides, and a like calculation of neutral oxygen vacancies was 0.8 eV off. All those tests but the oxygen vacancies' had VASP's energies for the supercells, and not our DFT code's. The cells weren't relaxed again in our DFT code, which would usually change the energies only slightly."}, "notes": ["An electron that might trap itself beside it wasn't sought. Only the nearest neighbours are listed, so longer bonds may be left out. HSE06 often makes so wide a gap too narrow, by a few tenths of an eV or, in the widest, by over 2 eV, so levels may lie further from one edge or both than is given, and one just inside the true gap may be missed. The edges' error also passes into the formation energies of charged states, and of those with a shallow or localised carrier.", "The remaining notes are on the crystal's structure and ground state.", "The gap in r²SCAN is typically 20 to 30% too narrow, by our tests."], "caution": "Some of these results are doubtful; see the notes after them.", "values": {"host_band_gap_eV": 5.29, "stable_charges": [1, 0], "transition_levels": [{"charges": "+1/0", "above_valence_band_eV": 0.81, "below_conduction_band_eV": 4.48}], "formation_energy_with_fermi_level_at_valence_band_top_eV": {"+1": -0.63, "0": 0.17}, "formation_energy_with_fermi_level_in_mid_gap_eV": 0.17, "growth_for_these_energies": {"favours_the_defect": "most", "chemical_potentials_from_elements_at_0_K_eV": {"Zn": 0.0, "Mg": -2.67}, "in_equilibrium_with": ["the phases into which the crystal would decompose, in its place", "solid MgO from the Materials Project", "solid ZnO from the Materials Project"]}, "unpaired_electrons": {"+1": 1, "0": 0}}, "structure": {"cell": {"a": 5.965, "b": 8.44, "c": 2.987}, "sites": [["Mg", "2a", 0, 0, 0], ["Mg", "4f", 0.25, 0.25, 0.5], ["Zn", "2b", 0.5, 0, 0], ["O", "4h", 0.2452, 0, 0.5], ["O", "4i", 0, 0.2473, 0]], "relaxed_in": "r²SCAN", "starting_structure": "a calculated one from the Alexandria database"}, "ground_state": {"method": "r²SCAN", "program": "our DFT code", "energy_above_hull_meV_per_atom": 24, "magnetic_order": "none"}, "notes_on_the_results": {"notes": ["Charges from +2 to −2 were calculated, in a supercell of 96 atoms whose images lie 10.3 Å apart. There, at one mean-value k-point, away from Γ, VASP relaxed 15 defect structures with PBEsol, and then, with r²SCAN, the best at each charge that the defect held. A relaxation stops, often at its first step in the second functional, once it is predicted to gain under 4 meV more in the first or 8 meV in the second, and that gain is counted. One that runs out of steps may have up to 50 meV left. The size correction (after Kumagai and Oba) uses a static permittivity of 12.0 to 12.8 by axis. Of two sites it is on the one that is lowest at a charge of 0, by 0.04 eV in PBEsol. Its other charges were started only there, and on another site its levels may differ.", "Aligned by the mean electrostatic potential, HSE06's valence-band top lies 0.94 eV below r²SCAN's, and its conduction-band bottom 0.16 eV above r²SCAN's, whose gap is 4.19 eV with the supercell's settings. Unless it is said below, a deep level stays put while those edges move, so its depth changes by that edge's shift.", "The formation energies and levels are from single points in our DFT code with r²SCAN, at the same k-point, on the structures that VASP relaxed: the perfect cell's and the defect's at charges of +1 and 0, and also as the trapped hole distorts it. The elements' energies are our DFT code's too, as the chemical potentials are. The structures, the spins, the orbitals that decide which states count and the relaxation that follows a capture are VASP's. So are r²SCAN's own gap and band edges above, and the energy by which the perfect crystal traps a carrier, which therefore compares only roughly with the energies here.", "At the level (+1/0) the hole is localised on and around one Zn (one with 6 O neighbours), though it is at the point of spreading. Its energy is taken from the orbital that it empties, in the distorted cell with that orbital filled, since r²SCAN would spread it out, and moves with the valence-band top from r²SCAN to HSE06. In our tests holes that spread this far over their neighbours came out 0.2 to 0.3 eV too deep in a cell of the usual size.", "At a charge of 0, it has 6 O at 2.11 Å, where Mg had 6 O at 2.09 Å. At a charge of +1 the defect has the localised hole. 30% of its orbital is on one Zn, with 42% in all on four O nearby. The Zn's 6 bonds to O, of 2.11 Å, shorten by between 0.03 and 0.15 Å.", "These energies put the crystal 24 meV per atom above its competing phases of other formulas, which is within the functional's error, so it is taken as level with them, which narrows the chemical potentials' range or fixes them.", "The following capture's numbers are only for information, and aren't settled, since the carrier is loosely trapped, and in GaN such a one's emission came out 0.8 eV too low. At a charge of +1 the defect can capture an electron from the conduction-band bottom, which frees 4.48 eV. The atoms then move, by 1.3 amu^½ Å in mass-weighted distance, and give 1.06 eV to phonons, so the emission peaks at 3.42 eV. Of that relaxation, 0.42 eV is the correction for the cell's size, mostly for the ions' polarisation beyond it. The motion and its forces are only those within the cell. By the forces that set off that motion, the phonons' mean energy is 69 meV, and so the Huang–Rhys factor is 15. That makes the band 0.64 eV wide at half its height in the cold, and 0.68 eV at 300 K. The two states' parabolas cross 2.8 eV up, which is the classical barrier to capture without light. Any error in HSE06's gap passes into these energies.", "By this method a hole also traps itself in the perfect crystal, by 0.63 eV, so no more than the rest of its depth binds it to the defect.", "O₂ is taken as no richer than at 1000 K and 1 bar, and all else is at 0 K. With the Fermi level less than 0.63 eV above the valence-band top its energy is below zero, so it would form until it had pushed the Fermi level back.", "Another form of this crystal is 1 meV per atom lower, so this one may be unstable to a distortion that this supercell can't hold."]}, "run_times": {"this_property": ["Our DFT code, r²SCAN single point (8 atoms, 120 k-points): 3 s on 4 vCPUs (AMD EPYC).", "Our DFT code, HSE06 single point with band energies (8 atoms, 105 k-points, bands at 4 k-points): 17 s on 16 vCPUs (Intel Xeon).", "Our DFT code, r²SCAN single point with band energies (8 atoms, 250 k-points, bands at 4 k-points): 4 s on 4 vCPUs (AMD EPYC).", "Our DFT code, r²SCAN DFPT Γ-point phonons, permittivity and Born charges with their ground state (8 atoms, 120 k-points, further k-points of its own for the field's response): 10 s on 16 vCPUs (AMD EPYC).", "pydefect, finite-size charge corrections, 18 runs: 2 to 5 s each on 4 vCPUs (AMD EPYC), summing to 55 s.", "Our DFT code, r²SCAN single point, 4 runs (96 atoms, 1 k-point): from 53 s to 88 s (spin-polarised, charged cell) on 4 vCPUs (Intel Xeon), summing to 4.4 min.", "Our DFT code, r²SCAN single point with band energies (8 atoms, 250 k-points, bands at 22 k-points): 15 s on 4 vCPUs (Intel Xeon).", "Its runs, timed or not, include those on the perfect crystal, and any on an element, but not those behind its hull of competing phases."]}}